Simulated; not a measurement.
{"material": "amorphous SiO₂/largely crystalline HfO₂ with an oxide layer of 50% Mg and 50% Nb", "family": "dipole layers between amorphous silica and largely crystalline hafnia", "design": {"dopant": "Nb", "codopant": "Mg", "share": 50}, "added_cations_1e14_per_cm2": {"Mg": 3.63, "Nb": 3.63}, "method": "Learned potentials made this structure. NEP89 quenched the two films, and PET-MAD relaxed them, and then, with every mass set to 25 u, melted the middle of the stack at 5000 K, held it at 3200 K for 4.5 ps, cooled it to 1400 K in 9 ps and then to 100 K, and relaxed it. r²SCAN at 500 eV (PAW, Γ point, dipole correction) then relaxed it for up to 12 steps, towards 0.12 eV/Å. Atoms tagged 0 stayed where the potentials put them, and those tagged 2 moved as one body. The undoped stacks' and crystalline oxides' values were calculated beforehand in the DFT code, with the same PAW files. A threshold shift is the vacuum step of a blank, which is the same stack with a layer of HfO₂, less this stack's.", "check_against_measurements": "This method missed its check: for six elements, differences between mean shifts were 0.32 V off, where 0.25 was allowed and predicting no change gives 0.44. That supports a large change's direction, and not its size. The other quantities are unchecked. No measured shift was compared for Nb.", "limits": "There is no silicon channel, gate metal or fixed charge, and the layer was put at the interface by hand. The potentials have no explicit long-range electrostatics. PET-MAD's energies favour large dipoles more than r²SCAN's do, so it probably exaggerates differences between layers. The slab's free faces can set its gap. The melt's height is fixed by an assumed volume for each oxide, which the added thickness mostly repeats.", "note": "This is one small glass. Its step scatters from glass to glass by 0.6 to 1.2 V, depending on the layer, so only the mean of many is a prediction. A state's shares are as the DFT code divides it among the atoms, and another division would give other shares.", "zero_of_the_shifts": "The blank only adds HfO₂ to HfO₂, which should shift nothing, yet its vacuum step lies 0.26 ± 0.05 V from that of the stack with no layer, for an unknown cause. So the zero of these shifts is unsure by about that much, and those from the blank were mostly more negative than the measured ones. This layer's mean shift is negative from the blank and positive from the stack with no layer, so the calculation doesn't show which way it moves a threshold.", "threshold_shift_of_all_cells_V": {"mean": -0.062, "standard_error": 0.082, "cells": 128, "mean_from_the_stack_with_no_layer": 0.203}, "r2SCAN": {"vacuum_step_hafnia_less_silica_eV": -1.916, "slab_gap_eV": 2.66, "highest_filled_state_shares": {"O": 0.94, "Si": 0.05, "Hf": 0.0, "Mg": 0.01, "Nb": 0.0}, "lowest_empty_state_shares": {"O": 0.31, "Si": 0.01, "Hf": 0.05, "Mg": 0.0, "Nb": 0.63}, "threshold_shift_V": 0.639, "largest_force_left_eV_per_angstrom": 0.113, "dopants": {"Mg": {"effective_coordination_number": 4.05, "oxygen_bond_angstrom": 1.995, "share_of_its_oxygens_on_Si": 0.69, "share_of_its_oxygens_on_Hf": 0.44}, "Nb": {"effective_coordination_number": 4.77, "oxygen_bond_angstrom": 1.929, "share_of_its_oxygens_on_Si": 0.35, "share_of_its_oxygens_on_Hf": 0.6}}, "Si_O_Si_bridges": 39, "oxygens_on_one_Si": 18, "O_O_bonds": 0}, "structure_from_the_learned_potentials": {"cell_angstrom": [10.5, 10.5, 29.0], "elements": "O O O O O O Si O Si Si Si O O O O O Si Si Si O O O O O O Si Si Si O O O Si O O O O Si O O O O Si O O O O Si Si O O Si Si O O Si O O O O O Si Si Si Si O O O Si O O O Si O O Hf O O Hf Hf Hf O O O Hf O O O O Hf O O O Hf O O Hf O O O O Hf O Hf O O Hf O O O O O O Hf Hf Hf O Hf Hf O O O Hf Hf O Hf O O O Hf O Hf O O O O O O O O Hf Hf O O Hf O Mg O O Nb Nb O O O O O O O O O Nb Nb Mg O Mg Mg O", "tags": "0100011001001011101011011001110111101000011011110111000011000001101010102222111211211221221221212221112212222111221111111222111212112121212222111111111111111111111111", "positions_angstrom": [[2.609, 7.785, 8.253], [9.503, 5.009, 14.036], [5.663, 5.964, 8.47], [4.306, 8.141, 6.304], [8.296, 1.01, 6.141], [3.144, 0.499, 14.142], [7.686, 10.483, 11.341], [8.242, 5.737, 7.465], [5.286, 4.387, 8.404], [10.415, 5.924, 13.058], [10.488, 8.053, 6.418], [6.395, 3.799, 7.394], [3.528, 5.74, 11.104], [2.153, 3.563, 5.684], [5.241, 3.996, 9.972], [0.978, 9.571, 9.719], [1.966, 5.442, 10.868], [8.825, 5.439, 5.978], [1.277, 8.086, 9.106], [3.838, 4.085, 7.742], [4.238, 1.352, 9.628], [0.964, 6.677, 14.088], [0.274, 1.742, 5.974], [7.663, 1.195, 12.387], [4.132, 10.107, 16.368], [6.728, 1.001, 6.471], [0.624, 3.317, 6.219], [1.926, 1.398, 13.44], [7.815, 6.883, 9.739], [9.165, 10.451, 10.646], [6.477, 1.127, 8.099], [5.428, 0.471, 9.159], [1.04, 5.162, 12.144], [6.457, 0.001, 10.342], [5.973, 5.643, 12.057], [6.797, 8.0, 7.489], [0.487, 3.422, 9.383], [1.538, 8.068, 5.901], [9.853, 0.628, 8.169], [2.889, 5.972, 6.229], [6.051, 10.086, 6.048], [9.985, 1.493, 15.201], [0.552, 1.851, 9.862], [4.785, 4.361, 5.325], [2.068, 1.327, 11.901], [1.939, 4.026, 10.017], [4.816, 4.709, 11.402], [10.412, 0.365, 9.659], [9.567, 6.902, 5.68], [9.805, 4.284, 9.944], [3.806, 9.708, 14.874], [6.665, 8.842, 13.771], [9.976, 4.324, 5.649], [4.895, 9.647, 8.369], [7.15, 6.618, 8.282], [6.222, 2.207, 5.488], [10.296, 8.336, 15.598], [1.182, 6.772, 10.14], [7.487, 4.775, 5.215], [0.604, 3.731, 7.773], [3.409, 4.463, 6.208], [5.507, 8.925, 7.051], [6.265, 3.812, 5.774], [7.289, 2.105, 13.651], [2.656, 8.548, 14.956], [0.049, 7.833, 8.07], [9.388, 6.663, 12.043], [2.859, 7.511, 6.669], [7.593, 9.664, 14.823], [9.984, 9.557, 6.07], [7.317, 9.107, 12.244], [9.77, 0.587, 6.562], [8.858, 3.637, 21.77], [1.865, 8.888, 21.777], [7.108, 10.302, 22.256], [3.608, 1.242, 23.785], [1.894, 10.22, 18.068], [3.578, 0.914, 17.821], [1.954, 3.412, 19.606], [5.36, 2.389, 23.358], [0.231, 5.777, 16.493], [3.194, 6.48, 16.633], [3.614, 8.934, 23.736], [9.012, 8.672, 19.768], [1.171, 7.718, 17.765], [1.861, 6.166, 21.968], [7.111, 6.493, 23.78], [4.292, 3.455, 12.271], [7.11, 5.052, 22.254], [1.861, 3.639, 21.773], [0.051, 10.114, 19.955], [5.363, 3.635, 21.772], [3.609, 10.301, 22.259], [8.647, 6.939, 18.903], [8.86, 8.886, 21.774], [6.578, 5.259, 14.129], [0.112, 6.493, 23.782], [5.359, 0.915, 21.97], [7.11, 1.244, 23.78], [4.083, 2.332, 16.38], [9.426, 4.427, 15.92], [3.824, 2.342, 19.412], [8.859, 2.39, 23.356], [3.611, 3.684, 23.73], [0.077, 4.775, 20.137], [1.862, 7.638, 23.36], [1.86, 0.916, 21.969], [0.11, 1.244, 23.783], [3.612, 6.491, 23.781], [5.718, 7.267, 18.522], [1.998, 5.086, 18.436], [3.74, 4.845, 20.139], [0.11, 10.303, 22.258], [3.61, 5.052, 22.254], [0.08, 6.089, 18.596], [7.154, 9.672, 20.159], [5.427, 3.538, 19.718], [0.188, 0.998, 18.275], [7.402, 4.986, 16.003], [1.791, 2.189, 17.972], [4.839, 4.592, 14.765], [5.361, 7.638, 23.356], [1.86, 2.389, 23.358], [0.109, 8.934, 23.734], [7.153, 5.928, 17.932], [8.466, 1.921, 14.774], [5.419, 0.095, 18.463], [8.86, 0.913, 21.968], [1.813, 8.823, 19.527], [5.358, 8.887, 21.771], [5.23, 8.976, 19.604], [7.136, 4.868, 19.962], [5.361, 6.164, 21.966], [2.388, 2.832, 14.139], [7.108, 8.935, 23.73], [0.261, 7.557, 20.061], [7.11, 3.686, 23.732], [7.29, 3.662, 13.289], [0.107, 3.686, 23.729], [0.11, 5.054, 22.255], [8.861, 7.638, 23.359], [8.861, 6.165, 21.968], [0.188, 2.325, 19.876], [8.831, 3.308, 19.642], [8.831, 1.823, 18.254], [9.59, 6.137, 10.116], [8.99, 4.603, 18.017], [5.291, 4.777, 18.011], [1.486, 7.328, 15.784], [8.722, 9.002, 16.221], [5.106, 9.198, 13.995], [5.801, 1.77, 14.227], [3.52, 9.992, 20.136], [7.781, 7.492, 16.598], [9.972, 0.325, 16.31], [6.928, 7.248, 13.813], [0.015, 2.805, 15.974], [8.603, 9.657, 18.035], [0.421, 1.053, 13.967], [4.217, 2.836, 14.617], [3.776, 6.01, 18.321], [7.43, 7.059, 11.684], [3.448, 7.568, 19.396], [7.282, 0.679, 18.734], [3.257, 2.345, 10.854], [6.968, 2.294, 19.824]]}, "structure_after_r2SCAN": {"cell_angstrom": [10.5, 10.5, 29.0], "elements": "O O O O O O Si O Si Si Si O O O O O Si Si Si O O O O O O Si Si Si O O O Si O O O O Si O O O O Si O O O O Si Si O O Si Si O O Si O O O O O Si Si Si Si O O O Si O O O Si O O Hf O O Hf Hf Hf O O O Hf O O O O Hf O O O Hf O O Hf O O O O Hf O Hf O O Hf O O O O O O Hf Hf Hf O Hf Hf O O O Hf Hf O Hf O O O Hf O Hf O O O O O O O O Hf Hf O O Hf O Mg O O Nb Nb O O O O O O O O O Nb Nb Mg O Mg Mg O", "tags": "0100011001001011101011011001110111101000011011110111000011000001101010102222111211211221221221212221112212222111221111111222111212112121212222111111111111111111111111", "positions_angstrom": [[2.609, 7.785, 8.253], [9.44, 5.465, 14.082], [5.663, 5.964, 8.47], [4.306, 8.141, 6.304], [8.296, 1.01, 6.141], [3.369, 0.772, 14.071], [7.739, 10.566, 11.297], [8.242, 5.737, 7.465], [5.286, 4.387, 8.404], [10.462, 6.196, 13.038], [10.488, 8.053, 6.418], [6.395, 3.799, 7.394], [3.543, 5.775, 11.201], [2.153, 3.563, 5.684], [5.186, 4.036, 9.993], [1.011, 9.606, 9.69], [1.978, 5.5, 10.912], [8.825, 5.439, 5.978], [1.286, 8.11, 9.101], [3.838, 4.085, 7.742], [4.316, 1.354, 9.678], [1.073, 6.94, 14.014], [0.274, 1.742, 5.974], [7.637, 1.364, 12.221], [4.268, 10.368, 16.341], [6.728, 1.001, 6.471], [0.624, 3.317, 6.219], [2.089, 1.632, 13.42], [7.821, 6.906, 9.725], [9.227, 10.502, 10.646], [6.477, 1.127, 8.099], [5.462, 0.445, 9.164], [1.016, 5.269, 12.186], [6.525, -0.084, 10.29], [6.091, 5.732, 12.034], [6.797, 8.0, 7.489], [0.512, 3.468, 9.394], [1.538, 8.068, 5.901], [9.853, 0.628, 8.169], [2.889, 5.972, 6.229], [6.051, 10.086, 6.048], [10.114, 1.686, 15.135], [0.574, 1.894, 9.847], [4.785, 4.361, 5.325], [2.176, 1.585, 11.879], [1.954, 4.099, 10.043], [4.895, 4.815, 11.439], [10.454, 0.407, 9.64], [9.567, 6.902, 5.68], [9.833, 4.34, 9.951], [3.974, 9.97, 14.839], [6.791, 8.985, 13.787], [9.976, 4.324, 5.649], [4.895, 9.647, 8.369], [7.15, 6.618, 8.282], [6.222, 2.207, 5.488], [10.54, 8.694, 15.503], [1.216, 6.823, 10.159], [7.487, 4.775, 5.215], [0.604, 3.731, 7.773], [3.409, 4.463, 6.208], [5.507, 8.925, 7.051], [6.265, 3.812, 5.774], [7.418, 2.208, 13.573], [2.815, 8.819, 14.872], [0.049, 7.833, 8.07], [9.464, 6.89, 11.966], [2.859, 7.511, 6.669], [7.715, 9.771, 14.863], [9.984, 9.557, 6.07], [7.441, 9.241, 12.275], [9.77, 0.587, 6.562], [9.075, 3.965, 21.754], [2.082, 9.216, 21.761], [7.326, 10.63, 22.239], [3.826, 1.57, 23.768], [2.103, 10.59, 18.069], [3.792, 1.247, 17.759], [2.158, 3.763, 19.579], [5.577, 2.717, 23.342], [0.478, 6.083, 16.474], [3.395, 6.812, 16.606], [3.831, 9.261, 23.719], [9.211, 9.018, 19.751], [1.349, 8.082, 17.708], [2.079, 6.494, 21.951], [7.328, 6.821, 23.764], [4.459, 3.542, 12.334], [7.327, 5.38, 22.238], [2.078, 3.966, 21.757], [0.255, 10.454, 19.928], [5.58, 3.963, 21.755], [3.827, 10.629, 22.243], [8.831, 7.249, 19.003], [9.077, 9.214, 21.758], [6.861, 5.395, 14.122], [0.329, 6.82, 23.766], [5.576, 1.242, 21.954], [7.328, 1.571, 23.764], [4.273, 2.602, 16.326], [9.591, 4.794, 15.951], [4.017, 2.68, 19.376], [9.076, 2.718, 23.339], [3.829, 4.012, 23.713], [0.298, 5.115, 20.124], [2.08, 7.965, 23.344], [2.078, 1.244, 21.953], [0.327, 1.572, 23.766], [3.829, 6.819, 23.764], [5.945, 7.617, 18.474], [2.204, 5.449, 18.436], [3.948, 5.187, 20.124], [0.328, 10.631, 22.242], [3.828, 5.38, 22.238], [0.288, 6.447, 18.59], [7.361, 10.038, 20.148], [5.618, 3.86, 19.7], [0.417, 1.35, 18.269], [7.558, 5.193, 16.06], [1.96, 2.584, 17.913], [5.092, 4.775, 14.703], [5.578, 7.966, 23.34], [2.078, 2.717, 23.342], [0.327, 9.262, 23.717], [7.36, 6.235, 17.972], [8.592, 1.81, 14.624], [5.617, 0.43, 18.416], [9.078, 1.241, 21.951], [2.027, 9.168, 19.494], [5.576, 9.214, 21.755], [5.444, 9.324, 19.574], [7.339, 5.194, 19.949], [5.578, 6.492, 21.949], [2.531, 3.06, 14.14], [7.325, 9.263, 23.714], [0.488, 7.908, 20.032], [7.328, 4.014, 23.716], [7.554, 3.776, 13.297], [0.325, 4.013, 23.713], [0.327, 5.381, 22.239], [9.078, 7.966, 23.342], [9.078, 6.493, 21.952], [0.403, 2.661, 19.88], [9.048, 3.639, 19.634], [9.05, 2.165, 18.243], [9.607, 6.192, 10.084], [9.231, 4.95, 18.026], [5.482, 5.116, 18.009], [1.648, 7.61, 15.715], [8.956, 9.267, 16.203], [5.254, 9.405, 13.981], [5.95, 1.927, 14.204], [3.74, 10.322, 20.128], [8.227, 7.645, 16.612], [10.168, 0.616, 16.35], [7.01, 7.393, 13.82], [0.021, 3.107, 15.781], [8.724, 9.926, 18.003], [0.632, 1.201, 13.992], [4.392, 3.054, 14.524], [3.981, 6.36, 18.284], [7.474, 7.212, 11.644], [3.671, 7.93, 19.346], [7.483, 1.014, 18.67], [3.418, 2.502, 10.811], [7.169, 2.632, 19.779]]}, "run_times": ["melt and quench of 2 cells with the learned potential PET-MAD, 64 runs (166 atoms): 3,460 to 5,289 s each on 4 vCPUs (AMD EPYC).", "r²SCAN relaxation, 128 runs (166 atoms): 103 to 1,461 s each on 16 vCPUs (AMD EPYC, Intel Xeon).", "HSE06 single point, 4 runs (166 atoms): 423 to 511 s each on 16 vCPUs (AMD EPYC)."]}